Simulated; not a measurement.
{"formula": "Rb2Sb4O11", "space_group": "C2/m", "property": "Bader charges", "method": {"name": "r²SCAN, with Bader's analysis of the density", "program": "our DFT code", "known_error": "In our tests on over 100 crystals, our DFT code's and VASP's mean charges of an element differed by 0.01 e in the median, and by about 0.3 e at most, in perchlorates, where our DFT code's match a calculation with all the electrons."}, "notes": ["Sites are numbered by element in the order of the structure's list, and are given only where an element's atoms differ by 0.05 e or more.", "A Bader charge is not an oxidation state: in a salt it's usually smaller, and in an alloy it also counts how the atoms share the space.", "Our own script averages the atoms' charges, and gives any maximum of the density on a bond between two like atoms of a non-metal or metalloid to those atoms.", "The values leave out spin–orbit coupling.", "The remaining notes are on the crystal's structure and ground state.", "The gap in r²SCAN is typically 20 to 30% too narrow, by our tests."], "values": {"mean_charges_e": {"Rb": 0.9, "Sb": 3.08, "O": -1.28}, "charges_of_unlike_sites_e": {"O1": -1.28, "O2": -1.31, "O3": -1.32, "O4": -1.28, "O5": -1.3, "O6": -1.26, "O7": -1.29, "O8": -1.27}, "mean_basin_volumes_Å3": {"Rb": 27.2, "Sb": 9.1, "O": 15.4}}, "structure": {"cell": {"a": 19.616, "b": 7.604, "c": 7.243, "beta": 95.33}, "sites": [["Rb", "4i", 0.0092, 0, 0.2558], ["Rb", "4i", 0.2359, 0, 0.0075], ["Sb", "4i", 0.4243, 0, 0.383], ["Sb", "4i", 0.4284, 0, 0.9016], ["Sb", "8j", 0.1745, 0.2431, 0.4366], ["O", "4g", 0, 0.3295, 0], ["O", "4i", 0.1609, 0, 0.3608], ["O", "4i", 0.3333, 0, 0.4902], ["O", "4i", 0.3832, 0, 0.1322], ["O", "4i", 0.4768, 0, 0.6547], ["O", "8j", 0.0888, 0.2462, 0.5699], ["O", "8j", 0.1285, 0.3032, 0.1913], ["O", "8j", 0.2366, 0.213, 0.6663]], "relaxed_in": "r²SCAN", "starting_structure": "a measured one from the Crystallography Open Database"}, "ground_state": {"method": "r²SCAN", "program": "our DFT code", "energy_above_hull_meV_per_atom": 0, "magnetic_order": "none"}, "notes_on_the_results": {"notes": ["The basins leave out 3% of the cell, where the density is under 0.001 electrons per bohr³."]}, "run_times": {"this_property": ["Our DFT code, r²SCAN single point with Bader charges (34 atoms, 75 k-points): 30 s on 16 vCPUs (AMD EPYC)."]}}